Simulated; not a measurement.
{"formula": "CsBiNb2O7", "space_group": "Pmc2_1", "property": "band gap", "method": {"name": "HSE06, without phonons or spin–orbit coupling, but for the values that name the coupling", "program": "dft", "known_error": "In our tests on 25 oxides of early transition metals to which it gave 2 to 4 eV, HSE06 missed the measured gap, mostly an edge of absorption, by 0.4 eV on average, and was usually too wide."}, "notes": ["HSE06's band edges were sought on its k-mesh, at points where the ground state's bands lie at or near their edges, and where its own levels pointed to a narrower gap. So a place that symmetry doesn't fix is usually taken from those bands, and is only rough.", "The change that spin–orbit coupling makes to the gap is from HSE06 made self-consistent with it.", "Coordinates of k are in the reciprocal axes of the conventional cell."], "structure": {"cell": {"a": 11.539, "b": 5.417, "c": 5.495}, "sites": [["Cs", "2a", 0, 0.2426, 0], ["Bi", "2b", 0.5, 0.223, 0.0585], ["Nb", "4c", 0.2932, 0.2543, 0.4933], ["O", "2b", 0.5, 0.1773, 0.4547], ["O", "4c", 0.1409, 0.2752, 0.4968], ["O", "4c", 0.3169, 0.0547, 0.1737], ["O", "4c", 0.3409, 0.4664, 0.7626]], "relaxed_in": "r²SCAN", "starting_structure": "a calculated one from the Materials Project"}, "values": {"band_gap_eV": 3.96, "gap_type": "indirect", "valence_top_at": "near k = (0.5, 0.5, 0.17)", "conduction_bottom_at": "zone-boundary point k = (0.5, 0, 0)", "least_direct_gap_eV": 4.1, "least_direct_gap_at": "Γ", "band_gap_with_spin_orbit_eV": 3.93, "least_direct_gap_with_spin_orbit_eV": 4.1}, "ground_state": {"method": "r²SCAN", "program": "dft", "energy_above_hull_meV_per_atom": 0, "band_gap_eV": 3.05, "band_gap_with_spin_orbit_eV": 3.04, "magnetic_order": "none"}, "run_times": {"this_property": ["HSE06 single point with band energies, 2 runs (22 atoms, 18 k-points): 32 s (bands at 2 k-points) and 44 s (bands at 8 k-points) on 16 vCPUs (AMD EPYC).", "HSE06+SOC single point with band energies (22 atoms, 18 k-points, bands at 2 k-points): 1.8 min on 32 vCPUs (AMD EPYC).", "Together these used 78 vCPU-minutes."]}}